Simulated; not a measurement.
{"formula": "V2Mo2Al", "space_group": "C2/m", "property": "Bader charges", "method": {"name": "r²SCAN, with Bader's analysis of the density", "program": "our DFT code", "known_error": "In our tests on over 100 crystals, our DFT code's and VASP's mean charges of an element differed by 0.01 e in the median, and by about 0.3 e at most, in perchlorates, where our DFT code's match a calculation with all the electrons."}, "notes": ["A Bader charge is not an oxidation state: in a salt it's usually smaller, and in an alloy it also counts how the atoms share the space.", "Our own script averages the atoms' charges, and gives any maximum of the density on a bond between two like atoms of a non-metal or metalloid to those atoms.", "Electrons between the atoms, as in an electride, count as an atom's unless the density has a maximum there."], "caution": "The crystal's structure or ground state is in some doubt; see the notes after the results.", "structure": {"cell": {"a": 12.925, "b": 4.31, "c": 2.644, "beta": 97.94}, "sites": [["V", "4i", 0.3989, 0, 0.5669], ["Mo", "4i", 0.1987, 0, 0.8036], ["Al", "2a", 0, 0, 0]], "relaxed_in": "r²SCAN", "starting_structure": "a calculated one from the Alexandria database"}, "values": {"mean_charges_e": {"V": 0.44, "Mo": -0.51, "Al": 0.14}, "mean_basin_volumes_Å3": {"V": 12.3, "Mo": 17.5, "Al": 13.4}}, "ground_state": {"method": "r²SCAN", "program": "our DFT code", "energy_above_hull_meV_per_atom": 99, "magnetic_order": "antiferromagnetic", "kind_of_order_is_decided_in_this_method": false}, "notes_on_the_results": {"notes": ["The remaining notes are on the crystal's structure and ground state.", "The magnetic order is undecided, since the lowest states are too close to rank with confidence. Only some starts reach its moments, and DFT often gives such a metal moments that the real one lacks, so this one's may not be real."]}, "run_times": {"this_property": ["Our DFT code, r²SCAN single point with Bader charges (10 atoms, 672 k-points, spin-polarised): 86 s on 16 vCPUs (Intel Xeon)."]}}